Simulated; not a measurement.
{"formula": "WMnP2", "space_group": "P6_3/mmc", "property": "orbital make-up of the electronic states", "method": {"name": "r²SCAN, with Löwdin's projections of the states", "program": "our DFT code", "known_error": "In our tests on 61 crystals, our DFT code and VASP agreed within 0.05 eV on a centre and 1 point on a share nine times in ten, but another choice of orbitals often changes a share by 10 to 60% of itself, and typically moves a centre by 0.1 eV, or by 0.3 for an early metal's d and 0.7 for a metal's p."}, "notes": ["Our DFT code projects the states on free atoms' orbitals, made orthogonal by Löwdin's method, and our own script averages over energy, so counts and shares are approximate.", "A shell's centre is the mean energy of the middle 80% of its filled states, over all its element's atoms, and its marks are the means around their 10% and 90% points. Its count includes its share of the bonds, so a formally empty shell has one too.", "Energies are from the Fermi level, and states are counted down to −12 eV, or −17 for W 5d and P 3p. A shell may have gaps between its marks, so its centre is a mean and needn't be a level. Weight in a distant band can pull a mark far out, and the centre too.", "Densities of states are of both spins, and are converged to about 5%, except beside narrow peaks and in dips. Those at the Fermi level are averaged over about 0.1 eV, so beside a steep edge they take in its tail.", "The rest of the states lies in shells that aren't named, such as most elements' outer s, or in no orbital, as between the atoms. Most metals' empty p shells aren't projected on, so their neighbours' counts and shares take in part of that weight.", "These states are calculated without spin–orbit coupling, which would split W 5d.", "The remaining notes are on the crystal's structure and ground state.", "r²SCAN can give a metal moments that are too large, or that the real one lacks, and can choose the wrong order."], "structure": {"cell": {"a": 3.257, "c": 12.152}, "sites": [["W", "2b", 0, 0, 0.25], ["Mn", "2a", 0, 0, 0], ["P", "4f", "1/3", "2/3", 0.1198]], "relaxed_in": "r²SCAN", "starting_structure": "a calculated one, made by putting other elements into a structure from the Materials Project or the Crystallography Open Database and relaxing it with the learned potential PET-OMat"}, "values": {"filled_shells": {"W 5d": {"electrons_per_atom": 5.2, "centre_eV": -3.62, "lower_mark_eV": -8.5, "upper_mark_eV": -0.9}, "Mn 3d": {"electrons_per_atom": 5.8, "centre_eV": -2.79, "lower_mark_eV": -5.4, "upper_mark_eV": -0.6}, "P 3p": {"electrons_per_atom": 3.7, "centre_eV": -4.8, "lower_mark_eV": -7.3, "upper_mark_eV": -2.0}}, "states_at_the_fermi_level_per_eV_per_atom": 0.43, "mean_states_per_eV_per_atom_in_ranges_from_the_fermi_level": {"−1.5 to 0 eV": 0.49, "−0.3 to 0 eV": 0.52, "0 to 0.3 eV": 0.32, "0 to 1.5 eV": 0.43}, "shares_at_the_fermi_level_percent": {"Mn 3d": 51, "W 5d": 28, "P 3p": 12, "the rest": 10}, "states_at_the_fermi_level_per_eV_per_atom_of_its_element": {"W 5d": 0.47, "Mn 3d": 0.87, "P 3p": 0.1}}, "ground_state": {"method": "r²SCAN", "program": "our DFT code", "energy_above_hull_meV_per_atom": 0, "magnetic_order": "antiferromagnetic"}, "notes_on_the_results": {"notes": ["Within 1.5 eV of the Fermi level the density of states, per eV and atom and averaged over about 0.1 eV, is highest (0.72) at −0.75 eV. It stays above half of that from −0.88 to +0.08 eV. Within 1.5 eV of the Fermi level it is lowest (0.076) at −1.00 eV."]}, "run_times": {"this_property": ["Our DFT code, r²SCAN single point with density of states (8 atoms, 507 k-points, 3,174-point k-mesh for the density of states, spin-polarised): 26 s on 16 vCPUs (AMD EPYC)."]}}